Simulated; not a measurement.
{"formula": "C6H12FeN8O8", "space_group": "P-1", "property": "infrared spectrum", "method": {"name": "r²SCAN+rVV10, from the harmonic vibrations at Γ and the Born charges, with the response to a field in r²SCAN", "program": "dft", "known_error": "In our tests of r²SCAN on 200 measured infrared and Raman lines of 41 crystals, half of the frequencies were within 1.6% and nine in ten within 7%, soft ones worst, but no intensity was compared with a measurement."}, "notes": ["By symmetry, the optical modes are 51Ag, seen in Raman spectra alone; and 51Au, seen in infrared spectra alone.", "Only a few kinds of bond are examined in naming a mode's motion, so it may also stretch others.", "The lines are at their harmonic, transverse frequencies. Stability away from Γ wasn't calculated. Intensities are areas, averaged over directions and for a mole of the formula as it's written. A relative one has the largest as 100, and is null where symmetry forbids the line. Only the main shares of the kinetic energy are given.", "The remaining notes are on the crystal's structure and ground state.", "The gap in r²SCAN+rVV10 is typically 20 to 30% too narrow, by our tests."], "caution": "Some of these results are doubtful; see the notes after them.", "structure": {"cell": {"a": 6.52, "b": 6.706, "c": 8.409, "alpha": 109.97, "beta": 89.68, "gamma": 107.39}, "sites": [["Fe", "1a", 0, 0, 0], ["C", "2i", 0.1384, 0.6901, 0.1041], ["C", "2i", 0.1464, 0.4863, 0.1027], ["C", "2i", 0.1182, 0.2045, 0.3826], ["O", "2i", 0.3194, 0.6101, 0.5243], ["O", "2i", 0.3126, 0.0683, 0.9848], ["O", "2i", 0.3615, 0.5623, 0.7654], ["O", "2i", 0.4199, 0.068, 0.6873], ["N", "2i", 0.0072, 0.2929, -0.0015], ["N", "2i", 0.0575, 0.1221, 0.2381], ["N", "2i", 0.1782, 0.2709, 0.5456], ["N", "2i", 0.2906, 0.4911, 0.6139], ["H", "2i", 0.2532, 0.8417, 0.189], ["H", "2i", 0.266, 0.4804, 0.188], ["H", "2i", 0.3584, 0.0798, 0.8732], ["H", "2i", 0.3258, 0.1246, 0.6366], ["H", "2i", 0.3837, 0.9087, 0.6206], ["H", "2i", 0.4157, 0.1856, 0.0767]], "relaxed_in": "r²SCAN+rVV10", "starting_structure": "a measured one from the Crystallography Open Database"}, "values": {"infrared_active_lines": 51, "strongest_line_cm-1": 2952, "its_intensity_km_per_mol": 5591, "total_intensity_km_per_mol": 23937, "highest_polar_longitudinal_frequency_cm-1": 3645, "lines": [{"frequency_cm-1": 56, "symmetry": "Ag", "relative_intensity": null, "raman_active": true, "kinetic_energy": "O 59%, N 32%", "motion": "shifts CO₂N₃ groups"}, {"frequency_cm-1": 59, "symmetry": "Au", "relative_intensity": 0, "raman_active": false, "kinetic_energy": "O 53%, N 24%"}, {"frequency_cm-1": 81, "symmetry": "Au", "relative_intensity": 0, "raman_active": false, "kinetic_energy": "O 58%, N 24%"}, {"frequency_cm-1": 94, "symmetry": "Ag", "relative_intensity": null, "raman_active": true, "kinetic_energy": "O 56%, N 31%"}, {"frequency_cm-1": 98, "symmetry": "Ag", "relative_intensity": null, "raman_active": true, "kinetic_energy": "O 68%, N 22%", "motion": "shifts CO₂N₃ groups"}, {"frequency_cm-1": 110, "symmetry": "Au", "relative_intensity": 0, "raman_active": false, "kinetic_energy": "O 72%, N 19%", "motion": "turns CO₂N₃ groups"}, {"frequency_cm-1": 114, "symmetry": "Ag", "relative_intensity": null, "raman_active": true, "kinetic_energy": "O 56%, C 20%, N 15%"}, {"frequency_cm-1": 124, "symmetry": "Ag", "relative_intensity": null, "raman_active": true, "kinetic_energy": "O 85%"}, {"frequency_cm-1": 126, "symmetry": "Au", "relative_intensity": 0, "raman_active": false, "kinetic_energy": "O 80%"}, {"frequency_cm-1": 143, "symmetry": "Ag", "relative_intensity": null, "raman_active": true, "kinetic_energy": "C 38%, O 34%, N 18%"}, {"frequency_cm-1": 149, "symmetry": "Au", "relative_intensity": 0, "raman_active": false, "kinetic_energy": "O 42%, N 34%, C 20%"}, {"frequency_cm-1": 151, "symmetry": "Ag", "relative_intensity": null, "raman_active": true, "kinetic_energy": "O 61%, C 17%"}, {"frequency_cm-1": 164, "symmetry": "Ag", "relative_intensity": null, "raman_active": true, "kinetic_energy": "O 58%, N 24%"}, {"frequency_cm-1": 165, "symmetry": "Au", "relative_intensity": 0, "raman_active": false, "kinetic_energy": "O 58%, C 26%", "motion": "shifts H₂O groups"}, {"frequency_cm-1": 183, "symmetry": "Ag", "relative_intensity": null, "raman_active": true, "kinetic_energy": "O 68%, C 15%", "motion": "shifts H₂O groups"}, {"frequency_cm-1": 196, "symmetry": "Au", "relative_intensity": 0, "raman_active": false, "kinetic_energy": "O 45%, C 24%"}, {"frequency_cm-1": 207, "symmetry": "Au", "relative_intensity": 1, "raman_active": false, "kinetic_energy": "O 55%, N 22%, C 16%"}, {"frequency_cm-1": 217, "symmetry": "Ag", "relative_intensity": null, "raman_active": true, "kinetic_energy": "O 66%, N 17%", "motion": "shifts H₂O groups"}, {"frequency_cm-1": 217, "symmetry": "Au", "relative_intensity": 1, "raman_active": false, "kinetic_energy": "O 54%, C 19%, N 18%"}, {"frequency_cm-1": 228, "symmetry": "Ag", "relative_intensity": null, "raman_active": true, "kinetic_energy": "N 55%, O 22%, C 20%"}, {"frequency_cm-1": 241, "symmetry": "Au", "relative_intensity": 0, "raman_active": false, "kinetic_energy": "C 34%, O 28%, N 25%"}, {"frequency_cm-1": 260, "symmetry": "Au", "relative_intensity": 0, "raman_active": false, "kinetic_energy": "O 64%", "motion": "shifts H₂O groups"}, {"frequency_cm-1": 268, "symmetry": "Ag", "relative_intensity": null, "raman_active": true, "kinetic_energy": "N 42%, C 30%, O 23%"}, {"frequency_cm-1": 291, "symmetry": "Ag", "relative_intensity": null, "raman_active": true, "kinetic_energy": "N 63%, O 30%"}, {"frequency_cm-1": 307, "symmetry": "Ag", "relative_intensity": null, "raman_active": true, "kinetic_energy": "C 39%, N 32%, O 17%", "motion": "turns C₄H₄N₂ groups"}, {"frequency_cm-1": 315, "symmetry": "Au", "relative_intensity": 3, "raman_active": false, "kinetic_energy": "O 61%, N 23%", "motion": "shifts H₂O groups"}, {"frequency_cm-1": 328, "symmetry": "Au", "relative_intensity": 2, "raman_active": false, "kinetic_energy": "Fe 30%, N 30%, C 25%"}, {"frequency_cm-1": 340, "symmetry": "Ag", "relative_intensity": null, "raman_active": true, "kinetic_energy": "O 72%", "motion": "shifts H₂O groups"}, {"frequency_cm-1": 355, "symmetry": "Ag", "relative_intensity": null, "raman_active": true, "kinetic_energy": "N 71%, O 15%", "motion": "bends CO₂N₃ groups"}, {"frequency_cm-1": 357, "symmetry": "Au", "relative_intensity": 0, "raman_active": false, "kinetic_energy": "N 46%, O 21%, Fe 17%"}, {"frequency_cm-1": 401, "symmetry": "Au", "relative_intensity": 0, "raman_active": false, "kinetic_energy": "C 50%, H 25%, Fe 15%", "motion": "bends C₄H₄N₂ groups"}, {"frequency_cm-1": 408, "symmetry": "Au", "relative_intensity": 3, "raman_active": false, "kinetic_energy": "Fe 47%, C 20%, O 15%"}, {"frequency_cm-1": 423, "symmetry": "Au", "relative_intensity": 1, "raman_active": false, "kinetic_energy": "N 38%, Fe 28%, C 16%"}, {"frequency_cm-1": 465, "symmetry": "Ag", "relative_intensity": null, "raman_active": true, "kinetic_energy": "O 84%", "motion": "shifts H₂O groups"}, {"frequency_cm-1": 505, "symmetry": "Au", "relative_intensity": 0, "raman_active": false, "kinetic_energy": "O 42%, Fe 25%", "motion": "stretches Fe–O"}, {"frequency_cm-1": 506, "symmetry": "Ag", "relative_intensity": null, "raman_active": true, "kinetic_energy": "C 50%, O 22%, N 21%", "motion": "bends CO₂N₃ groups"}, {"frequency_cm-1": 518, "symmetry": "Ag", "relative_intensity": null, "raman_active": true, "kinetic_energy": "C 62%, N 31%", "motion": "bends CO₂N₃ groups"}, {"frequency_cm-1": 519, "symmetry": "Au", "relative_intensity": 0, "raman_active": false, "kinetic_energy": "C 41%, N 34%, O 17%", "motion": "bends CO₂N₃ groups"}, {"frequency_cm-1": 521, "symmetry": "Au", "relative_intensity": 3, "raman_active": false, "kinetic_energy": "C 38%, N 31%, H 22%", "motion": "bends CO₂N₃ groups"}, {"frequency_cm-1": 530, "symmetry": "Au", "relative_intensity": 12, "raman_active": false, "kinetic_energy": "H 75%", "motion": "turns H₂O groups"}, {"frequency_cm-1": 552, "symmetry": "Au", "relative_intensity": 0, "raman_active": false, "kinetic_energy": "H 82%", "motion": "turns H₂O groups"}, {"frequency_cm-1": 554, "symmetry": "Ag", "relative_intensity": null, "raman_active": true, "kinetic_energy": "H 83%", "motion": "turns H₂O groups"}, {"frequency_cm-1": 560, "symmetry": "Ag", "relative_intensity": null, "raman_active": true, "kinetic_energy": "H 95%", "motion": "turns H₂O groups"}, {"frequency_cm-1": 576, "symmetry": "Au", "relative_intensity": 3, "raman_active": false, "kinetic_energy": "N 49%, H 24%, Fe 17%", "motion": "bends C₄H₄N₂ groups"}, {"frequency_cm-1": 620, "symmetry": "Ag", "relative_intensity": null, "raman_active": true, "kinetic_energy": "H 89%", "motion": "turns H₂O groups"}, {"frequency_cm-1": 621, "symmetry": "Au", "relative_intensity": 8, "raman_active": false, "kinetic_energy": "H 73%, O 16%", "motion": "turns H₂O groups"}, {"frequency_cm-1": 636, "symmetry": "Au", "relative_intensity": 4, "raman_active": false, "kinetic_energy": "O 41%, N 26%, H 19%", "motion": "bends CO₂N₃ groups"}, {"frequency_cm-1": 640, "symmetry": "Ag", "relative_intensity": null, "raman_active": true, "kinetic_energy": "O 47%, N 30%", "motion": "bends CO₂N₃ groups"}, {"frequency_cm-1": 646, "symmetry": "Au", "relative_intensity": 4, "raman_active": false, "kinetic_energy": "H 95%", "motion": "turns H₂O groups"}, {"frequency_cm-1": 698, "symmetry": "Ag", "relative_intensity": null, "raman_active": true, "kinetic_energy": "N 54%, C 39%", "motion": "bends C₄H₄N₂ groups"}, {"frequency_cm-1": 707, "symmetry": "Ag", "relative_intensity": null, "raman_active": true, "kinetic_energy": "H 49%, C 40%"}, {"frequency_cm-1": 720, "symmetry": "Ag", "relative_intensity": null, "raman_active": true, "kinetic_energy": "C 46%, H 43%"}, {"frequency_cm-1": 745, "symmetry": "Au", "relative_intensity": 0, "raman_active": false, "kinetic_energy": "N 82%, O 16%", "motion": "bends CO₂N₃ groups"}, {"frequency_cm-1": 750, "symmetry": "Ag", "relative_intensity": null, "raman_active": true, "kinetic_energy": "N 77%, O 17%", "motion": "bends CO₂N₃ groups"}, {"frequency_cm-1": 764, "symmetry": "Ag", "relative_intensity": null, "raman_active": true, "kinetic_energy": "N 42%, C 42%, H 15%", "motion": "bends C₄H₄N₂ groups"}, {"frequency_cm-1": 775, "symmetry": "Au", "relative_intensity": 2, "raman_active": false, "kinetic_energy": "O 49%, N 37%", "motion": "bends CO₂N₃ groups"}, {"frequency_cm-1": 778, "symmetry": "Ag", "relative_intensity": null, "raman_active": true, "kinetic_energy": "O 46%, N 38%", "motion": "bends CO₂N₃ groups"}, {"frequency_cm-1": 846, "symmetry": "Au", "relative_intensity": 2, "raman_active": false, "kinetic_energy": "H 81%", "motion": "bends C₄H₄N₂ groups"}, {"frequency_cm-1": 857, "symmetry": "Ag", "relative_intensity": null, "raman_active": true, "kinetic_energy": "H 90%", "motion": "turns H₂O groups"}, {"frequency_cm-1": 858, "symmetry": "Au", "relative_intensity": 3, "raman_active": false, "kinetic_energy": "H 84%", "motion": "turns H₂O groups"}, {"frequency_cm-1": 900, "symmetry": "Ag", "relative_intensity": null, "raman_active": true, "kinetic_energy": "H 80%, C 20%", "motion": "bends C₄H₄N₂ groups"}, {"frequency_cm-1": 966, "symmetry": "Au", "relative_intensity": 0, "raman_active": false, "kinetic_energy": "N 54%, O 42%", "motion": "stretches N–N"}, {"frequency_cm-1": 968, "symmetry": "Ag", "relative_intensity": null, "raman_active": true, "kinetic_energy": "N 56%, O 41%", "motion": "stretches N–N"}, {"frequency_cm-1": 990, "symmetry": "Ag", "relative_intensity": null, "raman_active": true, "kinetic_energy": "H 77%, C 22%", "motion": "bends C₄H₄N₂ groups"}, {"frequency_cm-1": 999, "symmetry": "Au", "relative_intensity": 0, "raman_active": false, "kinetic_energy": "H 68%, C 32%", "motion": "bends C₄H₄N₂ groups"}, {"frequency_cm-1": 1054, "symmetry": "Ag", "relative_intensity": null, "raman_active": true, "kinetic_energy": "H 66%, C 20%", "motion": "turns H₂O groups"}, {"frequency_cm-1": 1067, "symmetry": "Ag", "relative_intensity": null, "raman_active": true, "kinetic_energy": "C 39%, H 36%, N 24%"}, {"frequency_cm-1": 1078, "symmetry": "Au", "relative_intensity": 3, "raman_active": false, "kinetic_energy": "H 90%", "motion": "turns H₂O groups"}, {"frequency_cm-1": 1091, "symmetry": "Au", "relative_intensity": 0, "raman_active": false, "kinetic_energy": "N 52%, C 31%, H 17%", "motion": "bends C₄H₄N₂ groups"}, {"frequency_cm-1": 1122, "symmetry": "Au", "relative_intensity": 0, "raman_active": false, "kinetic_energy": "C 51%, H 45%", "motion": "bends C₄H₄N₂ groups"}, {"frequency_cm-1": 1138, "symmetry": "Au", "relative_intensity": 0, "raman_active": false, "kinetic_energy": "H 56%, C 28%, N 15%"}, {"frequency_cm-1": 1217, "symmetry": "Au", "relative_intensity": 11, "raman_active": false, "kinetic_energy": "N 88%", "motion": "stretches C–N"}, {"frequency_cm-1": 1224, "symmetry": "Ag", "relative_intensity": null, "raman_active": true, "kinetic_energy": "N 85%", "motion": "stretches C–N"}, {"frequency_cm-1": 1246, "symmetry": "Ag", "relative_intensity": null, "raman_active": true, "kinetic_energy": "H 80%", "motion": "bends C₄H₄N₂ groups"}, {"frequency_cm-1": 1276, "symmetry": "Ag", "relative_intensity": null, "raman_active": true, "kinetic_energy": "N 64%, O 31%", "motion": "stretches N–O symmetrically"}, {"frequency_cm-1": 1278, "symmetry": "Au", "relative_intensity": 53, "raman_active": false, "kinetic_energy": "N 64%, O 30%", "motion": "stretches N–O symmetrically"}, {"frequency_cm-1": 1284, "symmetry": "Au", "relative_intensity": 5, "raman_active": false, "kinetic_energy": "C 47%, N 45%", "motion": "stretches C–N antisymmetrically"}, {"frequency_cm-1": 1354, "symmetry": "Ag", "relative_intensity": null, "raman_active": true, "kinetic_energy": "H 78%, N 20%", "motion": "bends C₄H₄N₂ groups"}, {"frequency_cm-1": 1449, "symmetry": "Au", "relative_intensity": 6, "raman_active": false, "kinetic_energy": "C 49%, H 40%", "motion": "stretches C–C"}, {"frequency_cm-1": 1471, "symmetry": "Au", "relative_intensity": 31, "raman_active": false, "kinetic_energy": "N 69%, O 28%", "motion": "stretches N–O antisymmetrically"}, {"frequency_cm-1": 1473, "symmetry": "Ag", "relative_intensity": null, "raman_active": true, "kinetic_energy": "N 70%, O 29%", "motion": "stretches N–O antisymmetrically"}, {"frequency_cm-1": 1510, "symmetry": "Au", "relative_intensity": 2, "raman_active": false, "kinetic_energy": "H 48%, C 42%"}, {"frequency_cm-1": 1536, "symmetry": "Ag", "relative_intensity": null, "raman_active": true, "kinetic_energy": "C 52%, N 40%", "motion": "stretches C–N antisymmetrically"}, {"frequency_cm-1": 1635, "symmetry": "Ag", "relative_intensity": null, "raman_active": true, "kinetic_energy": "H 87%", "motion": "bends H₂O groups"}, {"frequency_cm-1": 1637, "symmetry": "Au", "relative_intensity": 6, "raman_active": false, "kinetic_energy": "H 93%", "motion": "bends H₂O groups"}, {"frequency_cm-1": 1641, "symmetry": "Ag", "relative_intensity": null, "raman_active": true, "kinetic_energy": "C 73%, H 18%"}, {"frequency_cm-1": 1665, "symmetry": "Au", "relative_intensity": 1, "raman_active": false, "kinetic_energy": "H 94%", "motion": "bends H₂O groups"}, {"frequency_cm-1": 1670, "symmetry": "Ag", "relative_intensity": null, "raman_active": true, "kinetic_energy": "H 94%", "motion": "bends H₂O groups"}, {"frequency_cm-1": 2274, "symmetry": "Ag", "relative_intensity": null, "raman_active": true, "kinetic_energy": "C 62%, N 37%", "motion": "stretches C–N"}, {"frequency_cm-1": 2277, "symmetry": "Au", "relative_intensity": 2, "raman_active": false, "kinetic_energy": "C 63%, N 37%", "motion": "stretches C–N"}, {"frequency_cm-1": 2952, "symmetry": "Au", "relative_intensity": 100, "raman_active": false, "kinetic_energy": "H 93%", "motion": "stretches O–H"}, {"frequency_cm-1": 2978, "symmetry": "Ag", "relative_intensity": null, "raman_active": true, "kinetic_energy": "H 93%", "motion": "stretches O–H"}, {"frequency_cm-1": 3215, "symmetry": "Au", "relative_intensity": 0, "raman_active": false, "kinetic_energy": "H 92%", "motion": "stretches C–H"}, {"frequency_cm-1": 3216, "symmetry": "Ag", "relative_intensity": null, "raman_active": true, "kinetic_energy": "H 92%", "motion": "stretches C–H"}, {"frequency_cm-1": 3266, "symmetry": "Au", "relative_intensity": 2, "raman_active": false, "kinetic_energy": "H 92%", "motion": "stretches C–H"}, {"frequency_cm-1": 3268, "symmetry": "Ag", "relative_intensity": null, "raman_active": true, "kinetic_energy": "H 92%", "motion": "stretches C–H"}, {"frequency_cm-1": 3489, "symmetry": "Au", "relative_intensity": 30, "raman_active": false, "kinetic_energy": "H 95%", "motion": "stretches O–H"}, {"frequency_cm-1": 3494, "symmetry": "Ag", "relative_intensity": null, "raman_active": true, "kinetic_energy": "H 95%", "motion": "stretches O–H"}, {"frequency_cm-1": 3530, "symmetry": "Ag", "relative_intensity": null, "raman_active": true, "kinetic_energy": "H 93%", "motion": "stretches O–H antisymmetrically"}, {"frequency_cm-1": 3531, "symmetry": "Au", "relative_intensity": 65, "raman_active": false, "kinetic_energy": "H 93%", "motion": "stretches O–H antisymmetrically"}, {"frequency_cm-1": 3630, "symmetry": "Au", "relative_intensity": 51, "raman_active": false, "kinetic_energy": "H 94%", "motion": "stretches O–H"}, {"frequency_cm-1": 3631, "symmetry": "Ag", "relative_intensity": null, "raman_active": true, "kinetic_energy": "H 94%", "motion": "stretches O–H"}]}, "ground_state": {"method": "r²SCAN+rVV10", "program": "dft", "energy_above_hull_meV_per_atom": 387, "magnetic_order": "none"}, "notes_on_the_results": {"notes": ["The Born charges, as means over directions and each element's atoms, are −0.97 for Fe, 0.18 for C, −1.12 for O, 0.38 for N and 0.49 for H. A line's dipole needn't follow from the mean Born charges, since their principal values run from −2.45 to 1.46 for Fe, from −0.43 to 1.44 for C, from −3.37 to −0.31 for O, from −2.45 to 3.93 for N and from 0.08 to 1.68 for H.", "A proton lies in a short hydrogen bond, which harmonic vibrations describe poorly.", "The remaining notes are on the crystal's structure and ground state.", "Its volume ends 12% smaller and its cell's b ends 7% shorter than in the measured structure from which it began. The calculation leaves out thermal and zero-point expansion.", "An atom of Fe has a shortest bond of 1.88 Å, against 2.08 in the starting structure. So it may have ended in a lower spin state than the real crystal's, and then the structure, moments and gap aren't the real one's."]}, "run_times": {"this_property": ["r²SCAN+rVV10 finite-difference Γ-point phonons with their ground state (35 atoms, 48 k-points): 15 min on 16 vCPUs (Intel Xeon).", "r²SCAN DFPT permittivity and Born charges with their ground state (35 atoms, 48 k-points, further k-points of its own for the field's response): 80 s on 16 vCPUs (Intel Xeon).", "Together these used 4.3 vCPU-hours."]}}